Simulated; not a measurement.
{"material": "amorphous Al₀.₆Mg₀.₄O₁.₃ on GaN", "family": "amorphous insulators on GaN and silicon carbide", "design": {"channel": "GaN", "host": "Al", "guest": "Mg", "share": 0.4, "nitrogen": 0}, "what": "one periodic stack of amorphous Al₀.₆Mg₀.₄O₁.₃ and GaN(0001), with two interfaces", "formula": "Al34Ga120Mg23H18N120O83", "method": "Quenched from the melt with the learned potential PET-MAD, and partly relaxed in r²SCAN with the channel's inner planes held. The barriers use this stack's line-up, HSE06 edges for the channel, and dielectric-dependent PBE0 edges for the vibrating glass. The channel is two mirrored halves, whose backs are capped with hydrogen and face each other across a gap.", "check_against_measurements": {"summary": "Barriers for holes were compared with 18 photoemission values from three groups, mostly of simple oxides on GaN. A change of insulator within one group's values was 0.63 eV off, against 1.03 eV for predicting no change, but among the metal oxides alone it was hardly better than predicting no change. Barriers for electrons failed the same check (1.6 eV off, no better than no change), and oxynitrides, the interface's own dipole and the other properties are unchecked.", "properties": {"barrier for holes": {"bar": "missed, with an error in a change of 0.63 eV, where 0.5 was allowed and predicting no change gives 1.03", "least_change_taken_as_resolved": "0.65 eV"}}, "failed": {"barrier for electrons": "an error in a change of 1.63 eV, against a bar of 0.50 and 1.60 for predicting no change"}}, "known_limit": "Against 12 measured cases on GaN and SiC, ten of this method's conduction edges were within about 0.8 eV, as often high as low. MgO's was about 3 eV too low, and that of an oxide of Al and Ti 1.5 eV too high. So a change in the barrier for electrons between insulators was no better than predicting none.", "caveats": ["By our own rule, a cell is partly crystallised if its cations' strongest Bragg peak is over half a perfect crystal's. Glassy ones have 0.15 to 0.4 of it, and some lie between.", "The hybrid's gaps of these glasses can miss those of real films by about 2 eV either way. Silica's is 9.9 eV against a measured 8.9 (Afanas'ev and Stesmans, 2000), and MgO's barriers on GaN are 2.3 eV for holes and 0.1 for electrons, against a measured 1.2 and 2.8 (Supardan and colleagues, 2019)."], "against_photoemission": "This very pair wasn't compared. In the check's Al₂O₃ on GaN, the insulator's conduction edge over the channel's valence edge is 0.13 eV above the median of 3 series of measurements (whose values span 0.8 eV), and the barrier for holes is within 0.1 eV of the median of 2 series of measurements (whose values span 0.8 eV). In the check's Al₀.₆₄Ti₀.₃₆O₁.₆₈ on GaN, the insulator's conduction edge over the channel's valence edge is 1.55 eV above one group's measured value, and the barrier for holes is 0.66 eV above one group's measured value. This design may miss by another amount.", "quench_ps": 14.1, "partly_crystallised": false, "strongest_bragg_peak_of_the_cations": 0.272, "barriers_ev": {"electrons": 1.61, "holes": 2.089}, "r2scan_gap_at_one_k_point_ev": 2.082, "largest_force_left_ev_angstrom": 0.133, "structure_from_learned_potential": {"lattice_angstrom": [[9.567, 5.524, 0.0], [-9.567, 5.524, 0.0], [0.0, 0.0, 45.701]], "sites_fractional": [["Ga", 0.0009, 0.5002, 0.6145], ["Ga", 0.1666, 0.8351, 0.6129], ["Ga", 0.9974, 0.0006, 0.6139], ["Ga", 0.175, 0.3345, 0.6169], ["Ga", 0.3322, 0.6668, 0.611], ["Ga", 0.3324, 0.1655, 0.615], ["Ga", 0.4985, 0.5045, 0.6148], ["Ga", 0.6652, 0.835, 0.6116], ["Ga", 0.4984, 0.9992, 0.6141], ["Ga", 0.667, 0.3358, 0.6155], ["Ga", 0.8325, 0.6673, 0.6131], ["Ga", 0.8359, 0.17, 0.6123], ["N", 0.1643, 0.6669, 0.5997], ["N", 0.3338, 0.0012, 0.5996], ["N", 0.1659, 0.1663, 0.6008], ["N", 0.3324, 0.4998, 0.5992], ["N", 0.4987, 0.8343, 0.5985], ["N", 0.5006, 0.3363, 0.6018], ["N", 0.6663, 0.6677, 0.5994], ["N", 0.833, 0.0021, 0.5992], ["N", 0.6653, 0.1686, 0.6006], ["N", 0.8333, 0.4997, 0.6004], ["N", 0.9994, 0.835, 0.5993], ["N", 0.0078, 0.3362, 0.6007], ["Ga", 0.1658, 0.6665, 0.5569], ["Ga", 0.3335, 0.0003, 0.5572], ["Ga", 0.1667, 0.1671, 0.5578], ["Ga", 0.3329, 0.499, 0.557], ["Ga", 0.4999, 0.8339, 0.5563], ["Ga", 0.5003, 0.3338, 0.558], ["Ga", 0.6663, 0.6662, 0.5569], ["Ga", 0.8338, 0.0004, 0.5567], ["Ga", 0.6661, 0.167, 0.5575], ["Ga", 0.8333, 0.4996, 0.5574], ["Ga", 0.9999, 0.8337, 0.557], ["Ga", 0.0024, 0.3343, 0.5577], ["N", 0.0, 0.5, 0.5431], ["N", 0.1667, 0.8333, 0.5431], ["N", 0.0, 0.0, 0.5431], ["N", 0.1667, 0.3333, 0.5431], ["N", 0.3333, 0.6667, 0.5431], ["N", 0.3333, 0.1667, 0.5431], ["N", 0.5, 0.5, 0.5431], ["N", 0.6667, 0.8333, 0.5431], ["N", 0.5, 0.0, 0.5431], ["N", 0.6667, 0.3333, 0.5431], ["N", 0.8333, 0.6667, 0.5431], ["N", 0.8333, 0.1667, 0.5431], ["Ga", 0.0, 0.5, 0.5003], ["Ga", 0.1667, 0.8333, 0.5003], ["Ga", 0.0, 0.0, 0.5003], ["Ga", 0.1667, 0.3333, 0.5003], ["Ga", 0.3333, 0.6667, 0.5003], ["Ga", 0.3333, 0.1667, 0.5003], ["Ga", 0.5, 0.5, 0.5003], ["Ga", 0.6667, 0.8333, 0.5003], ["Ga", 0.5, 0.0, 0.5003], ["Ga", 0.6667, 0.3333, 0.5003], ["Ga", 0.8333, 0.6667, 0.5003], ["Ga", 0.8333, 0.1667, 0.5003], ["N", 0.1667, 0.6667, 0.4863], ["N", 0.3333, 1.0, 0.4863], ["N", 0.1667, 0.1667, 0.4863], ["N", 0.3333, 0.5, 0.4863], ["N", 0.5, 0.8333, 0.4863], ["N", 0.5, 0.3333, 0.4863], ["N", 0.6667, 0.6667, 0.4863], ["N", 0.8333, 1.0, 0.4863], ["N", 0.6667, 0.1667, 0.4863], ["N", 0.8333, 0.5, 0.4863], ["N", 0.0, 0.8333, 0.4863], ["N", 1.0, 0.3333, 0.4863], ["Ga", 0.1667, 0.6667, 0.4434], ["Ga", 0.3333, 1.0, 0.4434], ["Ga", 0.1667, 0.1667, 0.4434], ["Ga", 0.3333, 0.5, 0.4434], ["Ga", 0.5, 0.8333, 0.4434], ["Ga", 0.5, 0.3333, 0.4434], ["Ga", 0.6667, 0.6667, 0.4434], ["Ga", 0.8333, 1.0, 0.4434], ["Ga", 0.6667, 0.1667, 0.4434], ["Ga", 0.8333, 0.5, 0.4434], ["Ga", 0.0, 0.8333, 0.4434], ["Ga", 1.0, 0.3333, 0.4434], ["N", 0.0, 0.5, 0.4294], ["N", 0.1667, 0.8333, 0.4294], ["N", 0.0, 0.0, 0.4294], ["N", 0.1667, 0.3333, 0.4294], ["N", 0.3333, 0.6667, 0.4294], ["N", 0.3333, 0.1667, 0.4294], ["N", 0.5, 0.5, 0.4294], ["N", 0.6667, 0.8333, 0.4294], ["N", 0.5, 0.0, 0.4294], ["N", 0.6667, 0.3333, 0.4294], ["N", 0.8333, 0.6667, 0.4294], ["N", 0.8333, 0.1667, 0.4294], ["Ga", 0.0, 0.5, 0.3866], ["Ga", 0.1667, 0.8333, 0.3866], ["Ga", 0.0, 0.0, 0.3866], ["Ga", 0.1667, 0.3333, 0.3866], ["Ga", 0.3333, 0.6667, 0.3866], ["Ga", 0.3333, 0.1667, 0.3866], ["Ga", 0.5, 0.5, 0.3866], ["Ga", 0.6667, 0.8333, 0.3866], ["Ga", 0.5, 0.0, 0.3866], ["Ga", 0.6667, 0.3333, 0.3866], ["Ga", 0.8333, 0.6667, 0.3866], ["Ga", 0.8333, 0.1667, 0.3866], ["N", 0.1667, 0.6667, 0.3726], ["N", 0.3333, 1.0, 0.3726], ["N", 0.1667, 0.1667, 0.3726], ["N", 0.3333, 0.5, 0.3726], ["N", 0.5, 0.8333, 0.3726], ["N", 0.5, 0.3333, 0.3726], ["N", 0.6667, 0.6667, 0.3726], ["N", 0.8333, 1.0, 0.3726], ["N", 0.6667, 0.1667, 0.3726], ["N", 0.8333, 0.5, 0.3726], ["N", 0.0, 0.8333, 0.3726], ["N", 1.0, 0.3333, 0.3726], ["H", 0.3333, 1.0, 0.3503], ["H", 0.1667, 0.1667, 0.3503], ["H", 0.3333, 0.5, 0.3503], ["H", 0.5, 0.8333, 0.3503], ["H", 0.6667, 0.6667, 0.3503], ["H", 0.6667, 0.1667, 0.3503], ["H", 0.8333, 0.5, 0.3503], ["H", 0.0, 0.8333, 0.3503], ["H", 1.0, 0.3333, 0.3503], ["Ga", 0.0002, 0.4957, 0.9992], ["Ga", 0.1735, 0.8351, 0.998], ["Ga", 0.004, 0.9981, 0.9998], ["Ga", 0.1587, 0.3297, 0.9994], ["Ga", 0.3348, 0.6609, 0.9994], ["Ga", 0.3373, 0.1646, 0.0005], ["Ga", 0.5012, 0.5016, 0.0003], ["Ga", 0.674, 0.8376, 0.9997], ["Ga", 0.5013, 0.9998, 0.0013], ["Ga", 0.6676, 0.3362, 0.0029], ["Ga", 0.8328, 0.665, 0.9991], ["Ga", 0.8296, 0.1656, 0.0038], ["N", 0.1683, 0.6655, 0.0125], ["N", 0.3344, 0.9977, 0.0146], ["N", 0.1685, 0.166, 0.0131], ["N", 0.3298, 0.4937, 0.0137], ["N", 0.5028, 0.8313, 0.013], ["N", 0.499, 0.3345, 0.0148], ["N", 0.6691, 0.6693, 0.0138], ["N", 0.8387, 0.0008, 0.0143], ["N", 0.6631, 0.1663, 0.0161], ["N", 0.8377, 0.5029, 0.0141], ["N", 0.0032, 0.8309, 0.0127], ["N", 0.9977, 0.3325, 0.0154], ["Ga", 0.1669, 0.6668, 0.056], ["Ga", 0.333, 0.9994, 0.057], ["Ga", 0.1669, 0.1669, 0.0564], ["Ga", 0.3327, 0.499, 0.0565], ["Ga", 0.5004, 0.8327, 0.0565], ["Ga", 0.4994, 0.3335, 0.0572], ["Ga", 0.6673, 0.6671, 0.0567], ["Ga", 0.8342, 0.9995, 0.0572], ["Ga", 0.6657, 0.1665, 0.0581], ["Ga", 0.8348, 0.5011, 0.0569], ["Ga", 0.0007, 0.8327, 0.0561], ["Ga", 0.0006, 0.3342, 0.0575], ["N", 0.0, 0.5, 0.0708], ["N", 0.1667, 0.8333, 0.0708], ["N", 0.0, 0.0, 0.0708], ["N", 0.1667, 0.3333, 0.0708], ["N", 0.3333, 0.6667, 0.0708], ["N", 0.3333, 0.1667, 0.0708], ["N", 0.5, 0.5, 0.0708], ["N", 0.6667, 0.8333, 0.0708], ["N", 0.5, 0.0, 0.0708], ["N", 0.6667, 0.3333, 0.0708], ["N", 0.8333, 0.6667, 0.0708], ["N", 0.8333, 0.1667, 0.0708], ["Ga", 0.0, 0.5, 0.1137], ["Ga", 0.1667, 0.8333, 0.1137], ["Ga", 0.0, 0.0, 0.1137], ["Ga", 0.1667, 0.3333, 0.1137], ["Ga", 0.3333, 0.6667, 0.1137], ["Ga", 0.3333, 0.1667, 0.1137], ["Ga", 0.5, 0.5, 0.1137], ["Ga", 0.6667, 0.8333, 0.1137], ["Ga", 0.5, 0.0, 0.1137], ["Ga", 0.6667, 0.3333, 0.1137], ["Ga", 0.8333, 0.6667, 0.1137], ["Ga", 0.8333, 0.1667, 0.1137], ["N", 0.1667, 0.6667, 0.1277], ["N", 0.3333, 1.0, 0.1277], ["N", 0.1667, 0.1667, 0.1277], ["N", 0.3333, 0.5, 0.1277], ["N", 0.5, 0.8333, 0.1277], ["N", 0.5, 0.3333, 0.1277], ["N", 0.6667, 0.6667, 0.1277], ["N", 0.8333, 1.0, 0.1277], ["N", 0.6667, 0.1667, 0.1277], ["N", 0.8333, 0.5, 0.1277], ["N", 0.0, 0.8333, 0.1277], ["N", 1.0, 0.3333, 0.1277], ["Ga", 0.1667, 0.6667, 0.1705], ["Ga", 0.3333, 1.0, 0.1705], ["Ga", 0.1667, 0.1667, 0.1705], ["Ga", 0.3333, 0.5, 0.1705], ["Ga", 0.5, 0.8333, 0.1705], ["Ga", 0.5, 0.3333, 0.1705], ["Ga", 0.6667, 0.6667, 0.1705], ["Ga", 0.8333, 1.0, 0.1705], ["Ga", 0.6667, 0.1667, 0.1705], ["Ga", 0.8333, 0.5, 0.1705], ["Ga", 0.0, 0.8333, 0.1705], ["Ga", 1.0, 0.3333, 0.1705], ["N", 0.0, 0.5, 0.1845], ["N", 0.1667, 0.8333, 0.1845], ["N", 0.0, 0.0, 0.1845], ["N", 0.1667, 0.3333, 0.1845], ["N", 0.3333, 0.6667, 0.1845], ["N", 0.3333, 0.1667, 0.1845], ["N", 0.5, 0.5, 0.1845], ["N", 0.6667, 0.8333, 0.1845], ["N", 0.5, 0.0, 0.1845], ["N", 0.6667, 0.3333, 0.1845], ["N", 0.8333, 0.6667, 0.1845], ["N", 0.8333, 0.1667, 0.1845], ["Ga", 0.0, 0.5, 0.2273], ["Ga", 0.1667, 0.8333, 0.2273], ["Ga", 0.0, 0.0, 0.2273], ["Ga", 0.1667, 0.3333, 0.2273], ["Ga", 0.3333, 0.6667, 0.2273], ["Ga", 0.3333, 0.1667, 0.2273], ["Ga", 0.5, 0.5, 0.2273], ["Ga", 0.6667, 0.8333, 0.2273], ["Ga", 0.5, 0.0, 0.2273], ["Ga", 0.6667, 0.3333, 0.2273], ["Ga", 0.8333, 0.6667, 0.2273], ["Ga", 0.8333, 0.1667, 0.2273], ["N", 0.1667, 0.6667, 0.2413], ["N", 0.3333, 1.0, 0.2413], ["N", 0.1667, 0.1667, 0.2413], ["N", 0.3333, 0.5, 0.2413], ["N", 0.5, 0.8333, 0.2413], ["N", 0.5, 0.3333, 0.2413], ["N", 0.6667, 0.6667, 0.2413], ["N", 0.8333, 1.0, 0.2413], ["N", 0.6667, 0.1667, 0.2413], ["N", 0.8333, 0.5, 0.2413], ["N", 0.0, 0.8333, 0.2413], ["N", 1.0, 0.3333, 0.2413], ["H", 0.3333, 1.0, 0.2636], ["H", 0.1667, 0.1667, 0.2636], ["H", 0.3333, 0.5, 0.2636], ["H", 0.5, 0.8333, 0.2636], ["H", 0.6667, 0.6667, 0.2636], ["H", 0.6667, 0.1667, 0.2636], ["H", 0.8333, 0.5, 0.2636], ["H", 0.0, 0.8333, 0.2636], ["H", 1.0, 0.3333, 0.2636], ["Al", 0.8888, 0.816, 0.729], ["O", 0.5287, 0.6717, 0.8092], ["Mg", 0.3063, 0.23, 0.8833], ["O", 0.0429, 0.6122, 0.7237], ["O", 0.5481, 0.0871, 0.8584], ["Mg", 0.5046, 0.8251, 0.9402], ["O", 0.2535, 0.569, 0.907], ["O", 0.3407, 0.6496, 0.959], ["Al", 0.6634, 0.6383, 0.8194], ["O", 0.5489, 0.3377, 0.7626], ["Mg", 0.8378, 0.4941, 0.9358], ["Mg", 0.5236, 0.4535, 0.7355], ["O", 0.2535, 0.2055, 0.758], ["Mg", 0.5021, 0.3373, 0.9393], ["O", 0.3295, 0.1428, 0.8413], ["Al", 0.8596, 0.9659, 0.9377], ["Mg", 0.2218, 0.7024, 0.8186], ["O", 0.5896, 0.3427, 0.8658], ["O", 0.0128, 0.8251, 0.7029], ["O", 0.7151, 0.9696, 0.8153], ["O", 0.8447, 0.1816, 0.6525], ["O", 0.4072, 0.4366, 0.8638], ["Mg", 0.8171, 0.011, 0.6718], ["Mg", 0.1868, 0.565, 0.7378], ["O", 0.7285, 0.5236, 0.8112], ["Al", 0.865, 0.5438, 0.7357], ["O", 0.2584, 0.0425, 0.9058], ["Mg", 0.1584, 0.6391, 0.6769], ["O", 0.5306, 0.1676, 0.9195], ["O", 0.0135, 0.655, 0.9136], ["Al", 0.5389, 0.8283, 0.8279], ["O", 0.8562, 0.2883, 0.7053], ["Al", 0.2749, 0.2278, 0.6816], ["O", 0.8013, 0.1659, 0.9641], ["O", 0.9878, 0.9683, 0.7485], ["Mg", 0.6815, 0.2425, 0.8864], ["Mg", 0.1718, 0.6497, 0.9379], ["O", 0.3965, 0.5021, 0.7577], ["O", 0.3803, 0.8635, 0.9124], ["O", 0.0906, 0.3635, 0.7555], ["Al", 0.9939, 0.8329, 0.6649], ["O", 0.9436, 0.5345, 0.8499], ["O", 0.1947, 0.8469, 0.9569], ["O", 0.8246, 0.6618, 0.958], ["O", 0.8117, 0.3032, 0.9208], ["O", 0.444, 0.3576, 0.6976], ["O", 0.7161, 0.4926, 0.7122], ["O", 0.9374, 0.131, 0.9195], ["O", 0.0445, 0.0305, 0.8098], ["O", 0.8346, 0.6885, 0.6533], ["Al", 0.6013, 0.3475, 0.6897], ["Al", 0.9088, 0.6544, 0.8263], ["Mg", 0.0332, 0.8584, 0.7806], ["O", 0.4335, 0.8673, 0.8065], ["O", 0.9718, 0.9765, 0.6546], ["Al", 0.3399, 0.7236, 0.8857], ["O", 0.7503, 0.7959, 0.708], ["O", 0.6649, 0.9859, 0.7029], ["Al", 0.0407, 0.6748, 0.8758], ["O", 0.3332, 0.6681, 0.6522], ["Mg", 0.3545, 0.8741, 0.7673], ["Al", 0.8271, 0.798, 0.8753], ["Al", 0.8712, 0.9508, 0.8217], ["O", 0.6529, 0.847, 0.6523], ["O", 0.6275, 0.2361, 0.8103], ["Mg", 0.6719, 0.6863, 0.6713], ["Al", 0.1927, 0.1628, 0.8254], ["Al", 0.5127, 0.2069, 0.8395], ["O", 0.2849, 0.6659, 0.7729], ["O", 0.8393, 0.4205, 0.7645], ["O", 0.6668, 0.3393, 0.9627], ["O", 0.3399, 0.1533, 0.96], ["Al", 0.4429, 0.6618, 0.7745], ["Al", 0.9499, 0.2875, 0.9425], ["Mg", 0.3541, 0.9727, 0.8768], ["Al", 0.3478, 0.5288, 0.6731], ["O", 0.3298, 0.1482, 0.6547], ["O", 0.7889, 0.1485, 0.7553], ["Al", 0.6676, 0.6514, 0.9363], ["O", 0.3313, 0.3469, 0.9204], ["O", 0.9142, 0.3002, 0.808], ["Al", 0.4891, 0.8252, 0.6682], ["Al", 0.684, 0.3775, 0.7861], ["O", 0.5695, 0.1928, 0.7065], ["Al", 0.9788, 0.3996, 0.8401], ["O", 0.699, 0.8604, 0.9581], ["O", 0.1097, 0.2993, 0.9599], ["O", 0.5322, 0.674, 0.9187], ["O", 0.8645, 0.2532, 0.8628], ["O", 0.1956, 0.8898, 0.7554], ["Mg", 0.0516, 0.314, 0.7087], ["Al", 0.6145, 0.8242, 0.7192], ["Mg", 0.6364, 0.9913, 0.7754], ["O", 0.5187, 0.0349, 0.7508], ["Al", 0.8459, 0.329, 0.6684], ["O", 0.994, 0.4851, 0.6553], ["Mg", 0.181, 0.1779, 0.9421], ["O", 0.0643, 0.7312, 0.8072], ["O", 0.4739, 0.7679, 0.8616], ["Al", 0.3674, 0.5273, 0.9293], ["O", 0.1184, 0.1861, 0.7032], ["O", 0.6945, 0.3442, 0.6571], ["O", 0.8712, 0.6891, 0.7537], ["O", 0.9508, 0.7565, 0.8619], ["O", 0.146, 0.2287, 0.859], ["O", 0.5126, 0.0116, 0.9603], ["Mg", 0.7308, 0.1533, 0.8299], ["Al", 0.6794, 0.1353, 0.723], ["Mg", 0.011, 0.8125, 0.9372], ["O", 0.283, 0.8137, 0.7011], ["O", 0.6769, 0.6513, 0.8589], ["O", 0.9999, 0.4754, 0.9583], ["O", 0.8642, 0.959, 0.8604], ["O", 0.2707, 0.0758, 0.7092], ["O", 0.1434, 0.8261, 0.6532], ["Al", 0.1444, 0.0898, 0.7313], ["O", 0.5022, 0.5441, 0.654], ["Al", 0.6619, 0.189, 0.9461], ["O", 0.8326, 0.82, 0.9141], ["Mg", 0.4312, 0.1538, 0.7404], ["Mg", 0.3396, 0.9949, 0.6777], ["Al", 0.2593, 0.4097, 0.8445], ["Mg", 0.953, 0.1481, 0.8769], ["Al", 0.9153, 0.308, 0.7698], ["O", 0.1665, 0.4983, 0.8396], ["O", 0.5788, 0.8063, 0.7563], ["O", 0.4836, 0.7019, 0.696], ["Al", 0.1458, 0.8051, 0.7217], ["Al", 0.3601, 0.0168, 0.9358], ["O", 0.6551, 0.5101, 0.9128], ["O", 0.8302, 0.7806, 0.8119], ["O", 0.2382, 0.35, 0.6562], ["O", 0.5174, 0.5153, 0.9602], ["Al", 0.2424, 0.3472, 0.77], ["O", 0.0082, 0.9868, 0.958], ["O", 0.22, 0.7618, 0.8649], ["O", 0.4728, 0.9637, 0.6538], ["O", 0.2103, 0.5019, 0.6992], ["Al", 0.5767, 0.4883, 0.8772], ["O", 0.2534, 0.3327, 0.809]]}, "structure_after_r2scan": {"lattice_angstrom": [[9.567, 5.524, 0.0], [-9.567, 5.524, 0.0], [0.0, 0.0, 45.701]], "sites_fractional": [["Ga", 0.9999, 0.4989, 0.6148], ["Ga", 0.1655, 0.8341, 0.613], ["Ga", 0.9967, 0.9998, 0.6139], ["Ga", 0.1745, 0.3345, 0.6168], ["Ga", 0.3329, 0.6675, 0.612], ["Ga", 0.331, 0.1646, 0.6148], ["Ga", 0.4979, 0.504, 0.6146], ["Ga", 0.6642, 0.8347, 0.6118], ["Ga", 0.4969, 0.9983, 0.6141], ["Ga", 0.6659, 0.3347, 0.6156], ["Ga", 0.8311, 0.6666, 0.6132], ["Ga", 0.8348, 0.1683, 0.6124], ["N", 0.1644, 0.666, 0.6001], ["N", 0.3326, 0.0003, 0.5996], ["N", 0.1649, 0.1661, 0.6007], ["N", 0.332, 0.5005, 0.5994], ["N", 0.498, 0.8341, 0.5986], ["N", 0.4998, 0.3354, 0.6017], ["N", 0.6657, 0.6678, 0.5993], ["N", 0.8322, 0.001, 0.5992], ["N", 0.6644, 0.1677, 0.6006], ["N", 0.8325, 0.4991, 0.6005], ["N", 0.9983, 0.834, 0.5992], ["N", 0.0065, 0.3351, 0.6007], ["Ga", 0.1659, 0.6664, 0.5572], ["Ga", 0.3334, 0.0003, 0.5572], ["Ga", 0.1664, 0.1671, 0.5578], ["Ga", 0.3328, 0.4993, 0.5572], ["Ga", 0.4997, 0.8337, 0.5565], ["Ga", 0.5003, 0.3338, 0.5581], ["Ga", 0.6664, 0.6664, 0.557], ["Ga", 0.8337, 0.0003, 0.5568], ["Ga", 0.6659, 0.1669, 0.5576], ["Ga", 0.8333, 0.4997, 0.5576], ["Ga", 0.9998, 0.8337, 0.557], ["Ga", 0.0024, 0.3343, 0.5578], ["N", 0.0, 0.5, 0.5431], ["N", 0.1667, 0.8333, 0.5431], ["N", 0.0, 0.0, 0.5431], ["N", 0.1667, 0.3333, 0.5431], ["N", 0.3333, 0.6667, 0.5431], ["N", 0.3333, 0.1667, 0.5431], ["N", 0.5, 0.5, 0.5431], ["N", 0.6667, 0.8333, 0.5431], ["N", 0.5, 0.0, 0.5431], ["N", 0.6667, 0.3333, 0.5431], ["N", 0.8333, 0.6667, 0.5431], ["N", 0.8333, 0.1667, 0.5431], ["Ga", 0.0, 0.5, 0.5003], ["Ga", 0.1667, 0.8333, 0.5003], ["Ga", 0.0, 0.0, 0.5003], ["Ga", 0.1667, 0.3333, 0.5003], ["Ga", 0.3333, 0.6667, 0.5003], ["Ga", 0.3333, 0.1667, 0.5003], ["Ga", 0.5, 0.5, 0.5003], ["Ga", 0.6667, 0.8333, 0.5003], ["Ga", 0.5, 0.0, 0.5003], ["Ga", 0.6667, 0.3333, 0.5003], ["Ga", 0.8333, 0.6667, 0.5003], ["Ga", 0.8333, 0.1667, 0.5003], ["N", 0.1667, 0.6667, 0.4863], ["N", 0.3333, 1.0, 0.4863], ["N", 0.1667, 0.1667, 0.4863], ["N", 0.3333, 0.5, 0.4863], ["N", 0.5, 0.8333, 0.4863], ["N", 0.5, 0.3333, 0.4863], ["N", 0.6667, 0.6667, 0.4863], ["N", 0.8333, 1.0, 0.4863], ["N", 0.6667, 0.1667, 0.4863], ["N", 0.8333, 0.5, 0.4863], ["N", 0.0, 0.8333, 0.4863], ["N", 1.0, 0.3333, 0.4863], ["Ga", 0.1667, 0.6667, 0.4434], ["Ga", 0.3333, 1.0, 0.4434], ["Ga", 0.1667, 0.1667, 0.4434], ["Ga", 0.3333, 0.5, 0.4434], ["Ga", 0.5, 0.8333, 0.4434], ["Ga", 0.5, 0.3333, 0.4434], ["Ga", 0.6667, 0.6667, 0.4434], ["Ga", 0.8333, 1.0, 0.4434], ["Ga", 0.6667, 0.1667, 0.4434], ["Ga", 0.8333, 0.5, 0.4434], ["Ga", 0.0, 0.8333, 0.4434], ["Ga", 1.0, 0.3333, 0.4434], ["N", 0.0, 0.5, 0.4294], ["N", 0.1667, 0.8333, 0.4294], ["N", 0.0, 0.0, 0.4294], ["N", 0.1667, 0.3333, 0.4294], ["N", 0.3333, 0.6667, 0.4294], ["N", 0.3333, 0.1667, 0.4294], ["N", 0.5, 0.5, 0.4294], ["N", 0.6667, 0.8333, 0.4294], ["N", 0.5, 0.0, 0.4294], ["N", 0.6667, 0.3333, 0.4294], ["N", 0.8333, 0.6667, 0.4294], ["N", 0.8333, 0.1667, 0.4294], ["Ga", 0.0, 0.5, 0.3866], ["Ga", 0.1667, 0.8333, 0.3866], ["Ga", 0.0, 0.0, 0.3866], ["Ga", 0.1667, 0.3333, 0.3866], ["Ga", 0.3333, 0.6667, 0.3866], ["Ga", 0.3333, 0.1667, 0.3866], ["Ga", 0.5, 0.5, 0.3866], ["Ga", 0.6667, 0.8333, 0.3866], ["Ga", 0.5, 0.0, 0.3866], ["Ga", 0.6667, 0.3333, 0.3866], ["Ga", 0.8333, 0.6667, 0.3866], ["Ga", 0.8333, 0.1667, 0.3866], ["N", 0.1667, 0.6667, 0.3726], ["N", 0.3333, 1.0, 0.3726], ["N", 0.1667, 0.1667, 0.3726], ["N", 0.3333, 0.5, 0.3726], ["N", 0.5, 0.8333, 0.3726], ["N", 0.5, 0.3333, 0.3726], ["N", 0.6667, 0.6667, 0.3726], ["N", 0.8333, 1.0, 0.3726], ["N", 0.6667, 0.1667, 0.3726], ["N", 0.8333, 0.5, 0.3726], ["N", 0.0, 0.8333, 0.3726], ["N", 1.0, 0.3333, 0.3726], ["H", 0.3333, 1.0, 0.3503], ["H", 0.1667, 0.1667, 0.3503], ["H", 0.3333, 0.5, 0.3503], ["H", 0.5, 0.8333, 0.3503], ["H", 0.6667, 0.6667, 0.3503], ["H", 0.6667, 0.1667, 0.3503], ["H", 0.8333, 0.5, 0.3503], ["H", 0.0, 0.8333, 0.3503], ["H", 1.0, 0.3333, 0.3503], ["Ga", 0.0005, 0.4961, 0.999], ["Ga", 0.1736, 0.8356, 0.998], ["Ga", 0.0043, 0.9985, 0.9996], ["Ga", 0.1586, 0.3298, 0.9992], ["Ga", 0.3348, 0.661, 0.9992], ["Ga", 0.3377, 0.1652, 0.0004], ["Ga", 0.5015, 0.5022, 0.0002], ["Ga", 0.6742, 0.8376, 0.9995], ["Ga", 0.5015, 0.0002, 0.0011], ["Ga", 0.6679, 0.3367, 0.0028], ["Ga", 0.8329, 0.6654, 0.9991], ["Ga", 0.8294, 0.1659, 0.0037], ["N", 0.1687, 0.6659, 0.0125], ["N", 0.3347, 0.9982, 0.0145], ["N", 0.1688, 0.1664, 0.013], ["N", 0.3299, 0.4939, 0.0136], ["N", 0.5032, 0.8317, 0.0129], ["N", 0.4996, 0.3351, 0.0147], ["N", 0.6696, 0.6698, 0.0139], ["N", 0.839, 0.0012, 0.0142], ["N", 0.6632, 0.1668, 0.0161], ["N", 0.8381, 0.5032, 0.0141], ["N", 0.0034, 0.8315, 0.0127], ["N", 0.9979, 0.3327, 0.0154], ["Ga", 0.1668, 0.6668, 0.0558], ["Ga", 0.3331, 0.9995, 0.0569], ["Ga", 0.1669, 0.167, 0.0562], ["Ga", 0.3326, 0.4989, 0.0564], ["Ga", 0.5004, 0.8328, 0.0563], ["Ga", 0.4994, 0.3335, 0.0571], ["Ga", 0.6673, 0.6672, 0.0566], ["Ga", 0.8343, 0.9996, 0.057], ["Ga", 0.6656, 0.1666, 0.0579], ["Ga", 0.8349, 0.5012, 0.0567], ["Ga", 0.0007, 0.8328, 0.056], ["Ga", 0.0005, 0.3342, 0.0574], ["N", 0.0, 0.5, 0.0708], ["N", 0.1667, 0.8333, 0.0708], ["N", 0.0, 0.0, 0.0708], ["N", 0.1667, 0.3333, 0.0708], ["N", 0.3333, 0.6667, 0.0708], ["N", 0.3333, 0.1667, 0.0708], ["N", 0.5, 0.5, 0.0708], ["N", 0.6667, 0.8333, 0.0708], ["N", 0.5, 0.0, 0.0708], ["N", 0.6667, 0.3333, 0.0708], ["N", 0.8333, 0.6667, 0.0708], ["N", 0.8333, 0.1667, 0.0708], ["Ga", 0.0, 0.5, 0.1137], ["Ga", 0.1667, 0.8333, 0.1137], ["Ga", 0.0, 0.0, 0.1137], ["Ga", 0.1667, 0.3333, 0.1137], ["Ga", 0.3333, 0.6667, 0.1137], ["Ga", 0.3333, 0.1667, 0.1137], ["Ga", 0.5, 0.5, 0.1137], ["Ga", 0.6667, 0.8333, 0.1137], ["Ga", 0.5, 0.0, 0.1137], ["Ga", 0.6667, 0.3333, 0.1137], ["Ga", 0.8333, 0.6667, 0.1137], ["Ga", 0.8333, 0.1667, 0.1137], ["N", 0.1667, 0.6667, 0.1277], ["N", 0.3333, 1.0, 0.1277], ["N", 0.1667, 0.1667, 0.1277], ["N", 0.3333, 0.5, 0.1277], ["N", 0.5, 0.8333, 0.1277], ["N", 0.5, 0.3333, 0.1277], ["N", 0.6667, 0.6667, 0.1277], ["N", 0.8333, 1.0, 0.1277], ["N", 0.6667, 0.1667, 0.1277], ["N", 0.8333, 0.5, 0.1277], ["N", 0.0, 0.8333, 0.1277], ["N", 1.0, 0.3333, 0.1277], ["Ga", 0.1667, 0.6667, 0.1705], ["Ga", 0.3333, 1.0, 0.1705], ["Ga", 0.1667, 0.1667, 0.1705], ["Ga", 0.3333, 0.5, 0.1705], ["Ga", 0.5, 0.8333, 0.1705], ["Ga", 0.5, 0.3333, 0.1705], ["Ga", 0.6667, 0.6667, 0.1705], ["Ga", 0.8333, 1.0, 0.1705], ["Ga", 0.6667, 0.1667, 0.1705], ["Ga", 0.8333, 0.5, 0.1705], ["Ga", 0.0, 0.8333, 0.1705], ["Ga", 1.0, 0.3333, 0.1705], ["N", 0.0, 0.5, 0.1845], ["N", 0.1667, 0.8333, 0.1845], ["N", 0.0, 0.0, 0.1845], ["N", 0.1667, 0.3333, 0.1845], ["N", 0.3333, 0.6667, 0.1845], ["N", 0.3333, 0.1667, 0.1845], ["N", 0.5, 0.5, 0.1845], ["N", 0.6667, 0.8333, 0.1845], ["N", 0.5, 0.0, 0.1845], ["N", 0.6667, 0.3333, 0.1845], ["N", 0.8333, 0.6667, 0.1845], ["N", 0.8333, 0.1667, 0.1845], ["Ga", 0.0, 0.5, 0.2273], ["Ga", 0.1667, 0.8333, 0.2273], ["Ga", 0.0, 0.0, 0.2273], ["Ga", 0.1667, 0.3333, 0.2273], ["Ga", 0.3333, 0.6667, 0.2273], ["Ga", 0.3333, 0.1667, 0.2273], ["Ga", 0.5, 0.5, 0.2273], ["Ga", 0.6667, 0.8333, 0.2273], ["Ga", 0.5, 0.0, 0.2273], ["Ga", 0.6667, 0.3333, 0.2273], ["Ga", 0.8333, 0.6667, 0.2273], ["Ga", 0.8333, 0.1667, 0.2273], ["N", 0.1667, 0.6667, 0.2413], ["N", 0.3333, 1.0, 0.2413], ["N", 0.1667, 0.1667, 0.2413], ["N", 0.3333, 0.5, 0.2413], ["N", 0.5, 0.8333, 0.2413], ["N", 0.5, 0.3333, 0.2413], ["N", 0.6667, 0.6667, 0.2413], ["N", 0.8333, 1.0, 0.2413], ["N", 0.6667, 0.1667, 0.2413], ["N", 0.8333, 0.5, 0.2413], ["N", 0.0, 0.8333, 0.2413], ["N", 1.0, 0.3333, 0.2413], ["H", 0.3333, 1.0, 0.2636], ["H", 0.1667, 0.1667, 0.2636], ["H", 0.3333, 0.5, 0.2636], ["H", 0.5, 0.8333, 0.2636], ["H", 0.6667, 0.6667, 0.2636], ["H", 0.6667, 0.1667, 0.2636], ["H", 0.8333, 0.5, 0.2636], ["H", 0.0, 0.8333, 0.2636], ["H", 1.0, 0.3333, 0.2636], ["Al", 0.8893, 0.8193, 0.729], ["O", 0.5275, 0.6719, 0.8096], ["Mg", 0.3078, 0.2332, 0.8832], ["O", 0.0385, 0.6093, 0.724], ["O", 0.5467, 0.0887, 0.8586], ["Mg", 0.5047, 0.8262, 0.9399], ["O", 0.2532, 0.5705, 0.9068], ["O", 0.3403, 0.6499, 0.9589], ["Al", 0.6632, 0.64, 0.8196], ["O", 0.5444, 0.3365, 0.7628], ["Mg", 0.8374, 0.4949, 0.9357], ["Mg", 0.5091, 0.4459, 0.7361], ["O", 0.2526, 0.2111, 0.7569], ["Mg", 0.5034, 0.3394, 0.9393], ["O", 0.3283, 0.1432, 0.8414], ["Al", 0.8599, 0.9656, 0.9376], ["Mg", 0.2169, 0.699, 0.8182], ["O", 0.5874, 0.344, 0.8661], ["O", 0.0114, 0.8236, 0.7031], ["O", 0.7162, 0.9714, 0.8158], ["O", 0.8412, 0.1781, 0.6525], ["O", 0.4075, 0.4394, 0.8639], ["Mg", 0.8169, 0.0085, 0.6726], ["Mg", 0.1837, 0.5632, 0.7384], ["O", 0.7276, 0.5252, 0.8111], ["Al", 0.86, 0.5438, 0.7357], ["O", 0.2583, 0.045, 0.906], ["Mg", 0.1587, 0.6367, 0.6772], ["O", 0.5307, 0.1686, 0.9195], ["O", 0.0133, 0.6552, 0.9136], ["Al", 0.5411, 0.83, 0.8283], ["O", 0.8503, 0.2792, 0.7051], ["Al", 0.2703, 0.2256, 0.6813], ["O", 0.8004, 0.1669, 0.9642], ["O", 0.9883, 0.9699, 0.7487], ["Mg", 0.6813, 0.2441, 0.8863], ["Mg", 0.1716, 0.6504, 0.9377], ["O", 0.3892, 0.5032, 0.7582], ["O", 0.3785, 0.8644, 0.9125], ["O", 0.0844, 0.3612, 0.7555], ["Al", 0.9918, 0.8316, 0.6652], ["O", 0.9433, 0.535, 0.8498], ["O", 0.1941, 0.8472, 0.9569], ["O", 0.8253, 0.6627, 0.9581], ["O", 0.8118, 0.3038, 0.9207], ["O", 0.4393, 0.357, 0.6973], ["O", 0.7131, 0.4944, 0.7119], ["O", 0.9342, 0.13, 0.9195], ["O", 0.0444, 0.0331, 0.8098], ["O", 0.8318, 0.6888, 0.6533], ["Al", 0.5982, 0.3483, 0.6899], ["Al", 0.9076, 0.6552, 0.8263], ["Mg", 0.0307, 0.8588, 0.7808], ["O", 0.442, 0.8709, 0.8054], ["O", 0.971, 0.9752, 0.6543], ["Al", 0.3389, 0.7253, 0.8856], ["O", 0.7586, 0.813, 0.707], ["O", 0.6426, 0.9751, 0.7015], ["Al", 0.0398, 0.6747, 0.8758], ["O", 0.3365, 0.6705, 0.6531], ["Mg", 0.3504, 0.8739, 0.7676], ["Al", 0.8287, 0.7998, 0.8754], ["Al", 0.8717, 0.9527, 0.8218], ["O", 0.6524, 0.8478, 0.6522], ["O", 0.6252, 0.2373, 0.8104], ["Mg", 0.6684, 0.6857, 0.6719], ["Al", 0.1913, 0.1639, 0.8259], ["Al", 0.5119, 0.2086, 0.8397], ["O", 0.281, 0.6659, 0.7737], ["O", 0.8332, 0.4177, 0.764], ["O", 0.6669, 0.3397, 0.9627], ["O", 0.3409, 0.1547, 0.96], ["Al", 0.4401, 0.6634, 0.7754], ["Al", 0.9488, 0.2867, 0.9425], ["Mg", 0.352, 0.9741, 0.8766], ["Al", 0.3488, 0.5287, 0.6735], ["O", 0.3234, 0.1449, 0.6543], ["O", 0.7817, 0.1432, 0.7549], ["Al", 0.6681, 0.6535, 0.9365], ["O", 0.3324, 0.3493, 0.9206], ["O", 0.9111, 0.3005, 0.8077], ["Al", 0.4944, 0.833, 0.6701], ["Al", 0.6805, 0.3783, 0.7861], ["O", 0.5665, 0.1945, 0.7068], ["Al", 0.9771, 0.3995, 0.8398], ["O", 0.6997, 0.8581, 0.9581], ["O", 0.1085, 0.2981, 0.9598], ["O", 0.5328, 0.6756, 0.9187], ["O", 0.8634, 0.2542, 0.8627], ["O", 0.1922, 0.8887, 0.7554], ["Mg", 0.0487, 0.3129, 0.7087], ["Al", 0.6127, 0.8221, 0.7198], ["Mg", 0.6281, 0.9886, 0.7762], ["O", 0.5129, 0.0322, 0.7505], ["Al", 0.8419, 0.3249, 0.6686], ["O", 0.9912, 0.4813, 0.6555], ["Mg", 0.1822, 0.178, 0.9417], ["O", 0.0623, 0.7313, 0.807], ["O", 0.4738, 0.772, 0.8618], ["Al", 0.3677, 0.5295, 0.929], ["O", 0.1121, 0.1829, 0.7025], ["O", 0.691, 0.3414, 0.6572], ["O", 0.8669, 0.6898, 0.7533], ["O", 0.9516, 0.7578, 0.8619], ["O", 0.1462, 0.2308, 0.8593], ["O", 0.5123, 0.0123, 0.9603], ["Mg", 0.7291, 0.1546, 0.8299], ["Al", 0.6702, 0.1299, 0.723], ["Mg", 0.0109, 0.8126, 0.9371], ["O", 0.2801, 0.8118, 0.7013], ["O", 0.678, 0.6533, 0.8591], ["O", 0.9997, 0.4754, 0.9582], ["O", 0.8656, 0.9603, 0.8605], ["O", 0.2679, 0.0764, 0.709], ["O", 0.1403, 0.8241, 0.6531], ["Al", 0.1424, 0.0917, 0.731], ["O", 0.5017, 0.5422, 0.6536], ["Al", 0.6618, 0.1898, 0.9459], ["O", 0.834, 0.8207, 0.9142], ["Mg", 0.4274, 0.1522, 0.7404], ["Mg", 0.3334, 0.9914, 0.6775], ["Al", 0.2591, 0.4114, 0.8447], ["Mg", 0.9526, 0.1497, 0.877], ["Al", 0.908, 0.3041, 0.7694], ["O", 0.1648, 0.4984, 0.8395], ["O", 0.5771, 0.8046, 0.7567], ["O", 0.4875, 0.6972, 0.6961], ["Al", 0.1424, 0.8015, 0.722], ["Al", 0.3607, 0.0179, 0.9356], ["O", 0.6556, 0.5118, 0.913], ["O", 0.8301, 0.7822, 0.8121], ["O", 0.2367, 0.3508, 0.6561], ["O", 0.519, 0.5174, 0.9603], ["Al", 0.2365, 0.3475, 0.7704], ["O", 0.0087, 0.9874, 0.9579], ["O", 0.2188, 0.7623, 0.8648], ["O", 0.4679, 0.9621, 0.6536], ["O", 0.2098, 0.5014, 0.6995], ["Al", 0.5768, 0.4909, 0.8774], ["O", 0.2515, 0.3332, 0.8093]]}, "definitions": "The barrier for holes is the channel's valence edge less the insulator's, and that for electrons is the insulator's conduction edge less the channel's. By our own rule, the glass's valence edge passes over one filled level for every 20 anions, which in oxides usually puts it 0.2 to 0.7 eV under the highest, and with nitrogen can put it further. Its conduction edge passes over up to as many empty levels that are spread over fewer than ten atoms.", "run_times": ["r²SCAN and HSE06 on the channel's crystal (4 atoms): 11 s on 16 vCPUs (Intel Xeon).", "melt, quench and vibrations of the glass with PET-MAD, 6 runs (131 atoms): 1,795 to 3,274 s each on 4 vCPUs (AMD EPYC, Intel Xeon).", "r²SCAN relaxation of the glass in the DFT code, 6 runs (131 atoms): 74 to 202 s each on 16 vCPUs (AMD EPYC, Intel Xeon).", "levels of the glass in the DFT code, once with HSE06 and twice with dielectric-dependent PBE0, 6 runs (131 atoms): 227 to 406 s each on 16 vCPUs (AMD EPYC).", "melt and quench of the insulator on the channel with PET-MAD, 10 runs (308 atoms): 915 to 2,084 s each on 16 vCPUs (AMD EPYC, Intel Xeon).", "r²SCAN relaxation of the stack in the DFT code, 10 runs (398 atoms): 268 to 1,074 s each on 16 vCPUs (AMD EPYC, Intel Xeon)."]}